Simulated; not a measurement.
{"formula": "Al4C2SeS", "space_group": "I-4", "property": "point defect", "of": {"defect": "F on Se's site"}, "method": {"name": "HSE06 supercell at one k-point, with the atoms held where r²SCAN left them after a search in PBEsol, and corrected for its size", "program": "VASP 6.6.1, with our DFT code for the band gap and the permittivities, and pydefect 0.10.1 for the correction", "known_error": "Twenty donors' levels were 0.13 eV from measured ones on average, but the eight deeper than 0.1 eV were 0.3 off and the worst 1.2."}, "notes": ["Charges from +1 to −1 were calculated, in a supercell of 64 atoms whose images lie 10.2 Å apart. There, at one mean-value k-point, away from Γ, VASP relaxed eleven defect structures with PBEsol, and then, with r²SCAN, the best at each charge that the defect held. A relaxation stops, often at its first step in the second functional, once it is predicted to gain under 4 meV more in the first or 8 meV in the second, and that gain is counted. One that runs out of steps may have up to 50 meV left. The size correction (after Kumagai and Oba) uses a static permittivity of 9.1 to 10.9 by axis.", "Only the nearest neighbours are listed, so longer bonds may be left out.", "A shallow level's depth isn't the hybrid's own, since the model takes its mass and permittivity from the study in r²SCAN.", "The remaining notes are on the crystal's structure and ground state.", "The gap in r²SCAN is typically 20 to 30% too narrow, by our tests."], "values": {"host_band_gap_eV": 2.29, "stable_charges": [1, 0], "transition_levels": [{"charges": "+1/0", "above_valence_band_eV": 2.24, "below_conduction_band_eV": 0.04, "kind": "shallow donor"}]}, "structure": {"cell": {"a": 5.099, "c": 9.741}, "sites": [["Al", "8g", 0.1685, 0.2448, 0.1273], ["C", "2a", 0, 0, 0], ["C", "2c", 0, 0.5, 0.25], ["Se", "2b", 0, 0, 0.5], ["S", "2d", 0, 0.5, 0.75]], "relaxed_in": "r²SCAN", "starting_structure": "a calculated one from the Open Quantum Materials Database"}, "ground_state": {"method": "r²SCAN", "program": "our DFT code", "energy_above_hull_meV_per_atom": 8, "magnetic_order": "none"}, "notes_on_the_results": {"notes": ["VASP then ran HSE06 on two of the defect's structures and on the perfect cell, with the atoms held. Those are the states that were stable in r²SCAN or might become so, and the hybrid hasn't tested any other charge. The valence-band top is the perfect cell's highest level, moved by r²SCAN's step from its k-point to the true top, and the gap of 2.3 eV is HSE06's by our DFT code.", "As the Fermi level rises through the gap, the defect's charge goes from +1 to 0. (+1/0) is shallow: no deeper state of its electron was found, and a hydrogen-like model with a calculated band mass of 0.32 free-electron masses binds it by roughly 0.042 eV. No negative state was found to be stable in the gap.", "Counting from the valence-band top, the study from r²SCAN's energies, in the same gap, has (+1/0) shallow, about 0.042 eV from the conduction-band bottom by a hydrogen-like model.", "At a charge of +1, it has 2 Al at 1.94 to 1.96 Å, where Se had 4 Al at 2.47 Å (of which 2 Al are now 3.10 to 3.13 Å away), and lies 0.6 Å off the site.", "At a charge of −1 the extra electrons spread widely from each of the search's usual starting structures that settled in PBEsol, whose conduction band lies too low. So three distorted starting structures were relaxed again at a k-point where that band lies 0.67 eV higher. The lowest structure that kept those electrons localised was relaxed in r²SCAN at the usual k-point, and kept them there too."]}, "run_times": {"this_property": ["Our DFT code, r²SCAN single point (8 atoms, 75 k-points): 5 s on 4 vCPUs (AMD EPYC).", "Our DFT code, HSE06 single point with band energies (8 atoms, 75 k-points, bands at 2 k-points): 40 s on 16 vCPUs (AMD EPYC).", "Our DFT code, r²SCAN single point with band energies (8 atoms, 128 k-points, bands at 4 k-points): 7 s on 4 vCPUs (AMD EPYC).", "Our DFT code, r²SCAN DFPT Γ-point phonons, permittivity and Born charges with their ground state (8 atoms, 128 k-points, further k-points of its own for the field's response): 23 s on 16 vCPUs (AMD EPYC).", "pydefect, finite-size charge corrections, 14 runs: 2 to 5 s each on 4 vCPUs, summing to 34 s.", "Its runs, timed or not, include those on the perfect crystal, and the semilocal search for the defect's structures."]}}